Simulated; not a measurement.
{"formula": "Cs2CeAcS4", "space_group": "P2/m", "property": "refractive index and optical absorption", "method": {"name": "r²SCAN+rVV10 by independent particles, moved to HSE06's gap, without excitons, local fields, phonons or spin–orbit coupling", "program": "dft", "known_error": "We have no test on magnets, and in our tests on 54 other crystals with direct gaps over 1.2 eV, it missed the refractive index measured below the gap by 3% on average."}, "notes": ["Spin–orbit coupling, which is left out, splits a partly filled f shell, and may change the gap and this spectrum markedly.", "The onsets share the error of HSE06's gap. We have no test on such magnets, and in our tests on 44 magnetic insulators of 3d metals HSE06 missed the measured gap by 0.7 eV on average.", "Coordinates of k are in the reciprocal axes of the conventional cell.", "The remaining notes are on the crystal's structure and ground state.", "r²SCAN leaves the 4f electron of trivalent Ce at the Fermi level, which can make an insulator a metal. A partly filled 4f shell has several states in r²SCAN, and a calculation can end in one that is up to 0.1 eV per atom above the lowest.", "r²SCAN+rVV10 can choose the wrong magnetic order, or give one to a crystal that really has none."], "caution": "Some of these results are doubtful; see the notes after them.", "structure": {"cell": {"a": 7.548, "b": 4.357, "c": 8.426, "beta": 107.37}, "sites": [["Cs", "1a", 0, 0, 0], ["Cs", "1e", 0.5, 0.5, 0], ["Ce", "1f", 0, 0.5, 0.5], ["Ac", "1g", 0.5, 0, 0.5], ["S", "2m", 0.2208, 0, 0.6889], ["S", "2n", 0.2594, 0.5, 0.3069]], "relaxed_in": "r²SCAN+rVV10", "starting_structure": "a calculated one from the Alexandria database"}, "values": {"refractive_index_at_long_wavelengths": 1.97, "electronic_permittivity": 3.87, "refractive_index_at_589_nm": 2.01, "refractive_index_at_589_nm_by_polarisation": {"perpendicular to the ab plane": 1.97, "along b": 2.03, "along a": 2.04}, "birefringence_at_long_wavelengths": 0.059, "birefringence_at_589_nm": 0.068, "abbe_number": 28, "onset_of_direct_absorption_at_1_per_μm_eV": 3.24, "onset_above_band_gap_eV": 0.18, "onset_of_direct_absorption_at_10_per_μm_eV": 5.29, "direct_absorption_at_589_nm_per_μm": 0, "efficiency_of_an_ideal_solar_cell_0.5_μm_thick_by_direct_absorption_percent": 1.7}, "ground_state": {"method": "r²SCAN+rVV10", "program": "dft", "energy_above_hull_meV_per_atom": 8, "magnetic_order": "ferromagnetic", "kind_of_order_is_decided_in_this_method": false}, "notes_on_the_results": {"notes": ["Every transition is moved up by 2.21 eV, which makes the least direct gap 3.06 eV, as in HSE06. That is also its band gap.", "The transition across r²SCAN+rVV10's least direct gap, at the zone-boundary point k = (0.5, 0.5, −0.5), is weak: its Kane energy 2|p|²/m is 0.03 eV, as a mean over polarisations. That is summed over the 2 transitions within about 0.03 eV of the lowest. The first transition at that point whose mean Kane energy is 1 eV or more lies 2.04 eV higher.", "Some polarisation reaches 1 per μm at 3.17 eV, but from 3.42 to 5.08 eV none does, and only at 5.13 eV do they all. The first polarisation lies nearly perpendicular to the bc plane and the last at 18° from c, 79° apart. In between, the strongest absorption falls back to 0.37 per μm, at 4.68 eV.", "Up to 10 eV, the mean ε₂, smoothed by 0.1 eV, has peaks of 4.1 at 6.9 eV and 6.9 at 9.2 eV.", "Sunlight (AM1.5G) offers 1.5 mA/cm² above the band gap of 3.06 eV, of which a film 500 nm thick on a mirror, with no reflection at its front, absorbs 0.7. With only the radiative loss of a perfect absorber with that gap, a film's efficiency would be 1.7%. That is as uncertain as the absorption near the edge.", "The shift exceeds the gap that it corrects, so the strength of the absorption near the edge is uncertain. Where that absorption is strong, the index is uncertain too, even at long wavelengths. In a magnet one shift for all transitions is crude, and those within an ion's own shell, which colour many such crystals, are missing. r²SCAN+rVV10 misplaces the f levels of Ce, so the transitions from or to them are unreliable.", "A weaker band lies below the main absorption, and the onset at 1 per μm may be either's.", "The remaining notes are on the crystal's structure and ground state.", "The magnetic order is undecided, since the lowest states are too close to rank with confidence.", "The gap depends on the order: in r²SCAN+rVV10 and on the same k-points, another state, with opposed spins and no net moment, has a gap that is 0.06 eV wider.", "Beside the open 4f shell of trivalent Ce, the gap in r²SCAN+rVV10 usually opens at the 4f levels, and one of this size was typically a third of HSE06's in our tests."]}, "run_times": {"this_property": ["HSE06 single point with band energies (8 atoms, 45 k-points, bands at 8 k-points, spin-polarised): 10 min on 16 vCPUs (Intel Xeon).", "r²SCAN+rVV10 single point with independent-particle optics, 2 runs (8 atoms, 160 k-points, spin-polarised): 85 s (1 k-point for the optics, 38 empty bands) and 7.8 min (70 empty bands, k·p interpolation between the k-points) on 16 vCPUs (Intel Xeon).", "Together these used 5.2 vCPU-hours."]}}